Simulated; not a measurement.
{"formula": "RbSF5", "space_group": "Pnma", "property": "large polarons", "method": {"name": "r²SCAN, by Fröhlich's model and Feynman's solution of it, from the band masses, the Born charges and the vibrations at Γ", "program": "dft", "known_error": "In our tests on six simple semiconductors and halides, the electrons' coupling lay within 20% of the value that follows from measurements in five (listed by Devreese, arXiv:cond-mat/0004497) and was half of it in CuCl (whose measured phonon we took from memory), and holes, edges of d or f bands and compounds of Pb, Bi or Po weren't tested."}, "notes": ["Masses are in electron masses, at the polar phonons' energy from each band edge, and α is the Fröhlich coupling. The model leaves out short-range forces, which can trap a carrier whatever its α.", "The remaining notes are on the crystal's structure and ground state.", "The gap of a halide in r²SCAN is typically 25 to 35% too narrow, by our tests."], "caution": "Some of these results are doubtful; see the notes after them.", "values": {"electron_frohlich_coupling": 8.06, "electron_polaron_binding_meV": null, "electron_polaron_mass_m_e": null, "hole_frohlich_coupling": 21.7, "hole_polaron_binding_meV": null, "hole_polaron_mass_m_e": null, "mean_longitudinal_polar_phonon_meV": 39}, "structure": {"cell": {"a": 9.845, "b": 6.105, "c": 7.652}, "sites": [["Rb", "4c", 0.1581, 0.25, 0.1515], ["S", "4c", 0.0951, 0.25, 0.651], ["F", "4c", 0.2508, 0.25, 0.7138], ["F", "8d", 0.0746, 0.0447, 0.8123], ["F", "8d", 0.1469, 0.0508, 0.5029]], "relaxed_in": "r²SCAN", "starting_structure": "a measured one from the Crystallography Open Database"}, "ground_state": {"method": "r²SCAN", "program": "dft", "energy_above_hull_meV_per_atom": 0, "magnetic_order": "none"}, "notes_on_the_results": {"notes": ["ε∞ is 2.07 and ε₀ is 6.57, and 1/ε∞ − 1/ε₀, as a mean over directions, is 0.327. The longitudinal polar modes that screen most lie between 14 and 86 meV. One mean stands for them only roughly.", "Electrons, at Γ: the conductivity mass is 1.4, and α uses ⟨√m⟩² = 1.5. Summed over the polar modes, α is 8.06, and with a mean phonon of 39 meV the length √(ħ/2mω) is 8.1 Å. The polaron is bound by 387 meV, and its mass is 63. The polaron's binding and mass count as no value, since so strongly coupled a carrier may well trap itself and hop, which a large polaron's model doesn't describe.", "Holes, at Γ: the conductivity mass is 8.9, and α uses ⟨√m⟩² = 10. Summed over the polar modes, α is 21.73, and with a mean phonon of 38 meV the length √(ħ/2mω) is 3.1 Å. The polaron is bound by 2020 meV, and its mass is 53000. With the band's anisotropy, the coupling is taken to add to the polaron's mass as α = 23.94 would in a round band. By direction and band, the masses run from about 5.0 to 20 or more, so one mass stands for them only roughly. The polaron's binding and mass count as no value, since so strongly coupled a carrier may well trap itself and hop, which a large polaron's model doesn't describe."]}, "run_times": {"this_property": ["r²SCAN DFPT Γ-point phonons, permittivity and Born charges with their ground state (28 atoms, 24 k-points, further k-points of its own for the field's response): 58 s on 16 vCPUs (Intel Xeon).", "r²SCAN single point with band energies (28 atoms, 24 k-points, bands at 56 k-points): 13 s on 16 vCPUs (AMD EPYC).", "Together these used 19 vCPU-minutes."]}}